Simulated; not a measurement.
{"formula": "Cs2SrSnBr6", "space_group": "P4/mmm", "property": "electric field gradients and quadrupole couplings", "method": {"name": "r²SCAN+rVV10", "program": "dft", "known_error": "In our tests on 74 crystals, 83 quadrupole couplings of various elements lay typically 10% from the measured ones, and within 25% four times in five, though small ones can be far off."}, "notes": ["The gradients are for atoms at rest. Vzz is the tensor's principal value of largest size. A coupling is the size of eQVzz/h, for the isotope's tabulated quadrupole moment Q (Stone, IAEA, INDC(NDS)-0833, 2021). A site's number counts its element's sites in the structure's order.", "Spin–orbit coupling is left out, which can move the gradients at and beside Sn. In our tests it moved some heavy elements' by next to nothing, and Bi's in Bi₂Se₃ by over half.", "The remaining notes are on the crystal's structure and ground state.", "The gap of a halide in r²SCAN+rVV10 is typically 25 to 35% too narrow, by our tests.", "With spin–orbit coupling a gap in r²SCAN+rVV10 is usually too narrow, so it needn't be nearer the real one than the gap without."], "structure": {"cell": {"a": 5.845, "c": 11.725}, "sites": [["Cs", "2g", 0, 0, 0.2558], ["Sr", "1c", 0.5, 0.5, 0], ["Sn", "1d", 0.5, 0.5, 0.5], ["Br", "2e", 0, 0.5, 0.5], ["Br", "2f", 0, 0.5, 0], ["Br", "2h", 0.5, 0.5, 0.2533]], "relaxed_in": "r²SCAN+rVV10", "starting_structure": "a calculated one from the Alexandria database"}, "values": {"sites": {"Cs": {"Vzz_1e21_V_per_m2": 0.029, "asymmetry": 0.0, "isotope": "133Cs", "quadrupole_coupling_size_MHz": 0.0024, "highest_NQR_line_MHz": 0.0005}, "Sr": {"Vzz_1e21_V_per_m2": 1.9, "asymmetry": 0.0, "isotope": "87Sr", "quadrupole_coupling_size_MHz": 14.0, "highest_NQR_line_MHz": 2.34}, "Sn": {"Vzz_1e21_V_per_m2": 1.68, "asymmetry": 0.0}, "Br1": {"Vzz_1e21_V_per_m2": 22.7, "asymmetry": 0.04, "Vzz_axis": "at right angles to c (towards a neighbouring Sn)", "isotope": "79Br", "quadrupole_coupling_size_MHz": 170, "highest_NQR_line_MHz": 84.9}, "Br2": {"Vzz_1e21_V_per_m2": 2.82, "asymmetry": 0.35, "Vzz_axis": "at right angles to c (towards a neighbouring Sr)", "isotope": "79Br", "quadrupole_coupling_size_MHz": 21.0, "highest_NQR_line_MHz": 10.7}, "Br3": {"Vzz_1e21_V_per_m2": 12.3, "asymmetry": 0.0, "Vzz_axis": "along c (along its bonds to Sn and Sr)", "isotope": "79Br", "quadrupole_coupling_size_MHz": 91.9, "highest_NQR_line_MHz": 45.9}}}, "ground_state": {"method": "r²SCAN+rVV10", "program": "dft", "energy_above_hull_meV_per_atom": 34, "magnetic_order": "none"}, "notes_on_the_results": {"notes": ["By Löwdin's projections, Br1's p orbital along the axis of Vzz holds 1.63 electrons, and the two across it 1.89 each on average; Br2's p orbital along the axis of Vzz holds 1.79 electrons, and the two across it 1.84 each on average; Br3's p orbital along the axis of Vzz holds 1.71 electrons, and the two across it 1.86 each on average. These counts move charge from anions to cations, so they compare only between sites with like neighbours, and to about 0.03 electron. In our tests such counts followed large changes of a gradient, but not always those of about 10%."]}, "run_times": {"this_property": ["r²SCAN+rVV10 single point with electric field gradients (10 atoms, 100 k-points): 33 s on 4 vCPUs (Intel Xeon).", "r²SCAN+rVV10 single point (10 atoms, 100 k-points): 35 s on 4 vCPUs (Intel Xeon).", "Together these used 4.5 vCPU-minutes."]}}